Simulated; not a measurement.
{"formula": "SrCaTiO4", "space_group": "I4mm", "property": "orbital make-up of the electronic states", "method": {"name": "r²SCAN, with Löwdin's projections of the states", "program": "our DFT code", "known_error": "In our tests on 61 crystals, our DFT code and VASP agreed within 0.05 eV on a centre and 1 point on a share nine times in ten, but another choice of orbitals often changes a share by 10 to 60% of itself, and typically moves a centre by 0.1 eV, or by 0.3 for an early metal's d and 0.7 for a metal's p."}, "notes": ["Our DFT code projects the states on free atoms' orbitals, made orthogonal by Löwdin's method, and our own script averages over energy, so counts and shares are approximate.", "A shell's centre is the mean energy of the middle 80% of its filled states, over all its element's atoms, and its marks are the means around their 10% and 90% points. Its count includes its share of the bonds, so a formally empty shell has one too.", "What a shell has below the lowest energy that is counted, as in the 2s bands of N, O and F, is left out, so its count can be short.", "Energies are from the valence-band top, and states are counted down to −12 eV. A shell may have gaps between its marks, so its centre is a mean and needn't be a level. Weight in a distant band can pull a mark far out, and the centre too.", "The shares of the highest filled and the lowest empty state are means over any states that are degenerate with them. Those within 0.3 eV can differ, since a flatter band nearby can outweigh that state.", "The rest of the states lies in shells that aren't named, such as most elements' outer s, or in no orbital, as between the atoms. Most metals' empty p shells aren't projected on, so their neighbours' counts and shares take in part of that weight.", "The empty d shells of Sr and Ca are projected on for the shares, and not for the counts.", "The d shells of Sr and Ca are wide enough to take in part of the neighbours' states, so their weight in the filled states can be too high.", "The remaining notes are on the crystal's structure and ground state.", "The gap in r²SCAN is typically 20 to 30% too narrow, by our tests."], "values": {"filled_shells": {"Ti 3d": {"electrons_per_atom": 2.0, "centre_eV": -3.23, "lower_mark_eV": -4.5, "upper_mark_eV": -1.7}, "O 2p": {"electrons_per_atom": 5.1, "centre_eV": -1.9, "lower_mark_eV": -3.9, "upper_mark_eV": -0.4}}, "shares_within_0.3_eV_of_the_valence_band_top_percent": {"O 2p": 95, "Sr 4d": 2, "Ca 3d": 2, "the rest": 2}, "shares_within_0.3_eV_of_the_conduction_band_bottom_percent": {"Ti 3d": 93, "O 2p": 3, "Ca 3d": 2, "Sr 4d": 1}, "shares_of_the_highest_filled_state_percent": {"O 2p": 98, "Sr 4d": 1, "the rest": 1}, "shares_of_the_lowest_empty_state_percent": {"Ti 3d": 96, "Ca 3d": 2, "Sr 4d": 2}}, "structure": {"cell": {"a": 3.854, "c": 12.252}, "sites": [["Sr", "2a", 0, 0, 0], ["Ca", "2a", 0, 0, 0.2915], ["Ti", "2a", 0, 0, 0.649], ["O", "2a", 0, 0, 0.4819], ["O", "2a", 0, 0, 0.806], ["O", "4b", 0, 0.5, 0.1496]], "relaxed_in": "r²SCAN", "starting_structure": "a calculated one from the Alexandria database"}, "ground_state": {"method": "r²SCAN", "program": "our DFT code", "energy_above_hull_meV_per_atom": 53, "magnetic_order": "none"}, "run_times": {"this_property": ["Our DFT code, r²SCAN single point with density of states, 2 runs (7 atoms, 7×7×7 k-mesh, 15×15×15 k-mesh for the density of states): 15 s each on 16 vCPUs (AMD EPYC).", "Of these, the runs added for the analysis of the shells (methods run: r²SCAN) used 4.0 vCPU-minutes.", "Of these, the runs added for the analysis of the band edges (methods run: r²SCAN) used 4.0 vCPU-minutes.", "A calculation may also rest on runs that weren't added for it."]}}